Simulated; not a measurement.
{"formula": "Ce2SBr2", "space_group": "R-3m", "property": "orbital make-up of the electronic states", "method": {"name": "r²SCAN+rVV10, with Löwdin's projections of the states", "program": "our DFT code", "known_error": "In our tests on 61 crystals, our DFT code and VASP agreed within 0.05 eV on a centre and 1 point on a share nine times in ten, but another choice of orbitals often changes a share by 10 to 60% of itself, and typically moves a centre by 0.1 eV, or by 0.3 for an early metal's d and 0.7 for a metal's p."}, "notes": ["Our DFT code projects the states on free atoms' orbitals, made orthogonal by Löwdin's method, and our own script averages over energy, so counts and shares are approximate.", "A shell's centre is the mean energy of the middle 80% of its filled states, over all its element's atoms, and its marks are the means around their 10% and 90% points. Its count includes its share of the bonds, so a formally empty shell has one too.", "Energies are from the Fermi level, and states are counted down to −12 eV, or −17 for Ce 5d, S 3p and Br 4p. A shell may have gaps between its marks, so its centre is a mean and needn't be a level. Weight in a distant band can pull a mark far out, and the centre too.", "Densities of states are of both spins, and are converged to about 5%, except beside narrow peaks and in dips. Those at the Fermi level are averaged over about 0.1 eV, so beside a steep edge they take in its tail.", "The rest of the states lies in shells that aren't named, such as most elements' outer s, or in no orbital, as between the atoms. Most metals' empty p shells aren't projected on, so their neighbours' counts and shares take in part of that weight.", "The d shell of Ce is wide enough to take in part of the neighbours' states, so its weight in the filled states and at the Fermi level can be too high.", "These states are calculated without spin–orbit coupling, which would split Br 4p and Ce 4f.", "The remaining notes are on the crystal's structure and ground state.", "r²SCAN leaves the 4f electron of trivalent Ce at the Fermi level, which can make an insulator a metal. A partly filled 4f shell has several states in r²SCAN, and a calculation can end in one that is up to 0.1 eV per atom above the lowest.", "Without a U, r²SCAN+rVV10 can turn an insulating oxide or halide with moments into a metal.", "r²SCAN+rVV10 can give a metal moments that are too large, or that the real one lacks, and can choose the wrong order."], "caution": "The crystal's structure or ground state is in some doubt; see the notes after the results.", "values": {"filled_shells": {"Ce 5d": {"electrons_per_atom": 2.0, "centre_eV": null, "lower_mark_eV": null, "upper_mark_eV": -0.4}, "Ce 4f": {"electrons_per_atom": 1.2, "centre_eV": -0.67, "lower_mark_eV": -2.6, "upper_mark_eV": -0.3}, "S 3p": {"electrons_per_atom": 4.4, "centre_eV": -4.94, "lower_mark_eV": -5.8, "upper_mark_eV": -4.3}, "Br 4p": {"electrons_per_atom": 5.3, "centre_eV": -4.93, "lower_mark_eV": -5.8, "upper_mark_eV": -4.3}}, "states_at_the_fermi_level_per_eV_per_atom": 0.54, "mean_states_per_eV_per_atom_in_ranges_from_the_fermi_level": {"−1.5 to 0 eV": 0.53, "−0.3 to 0 eV": 0.37, "0 to 0.3 eV": null, "0 to 1.5 eV": 3.04}, "shares_at_the_fermi_level_percent": {"Ce 5d": 47, "Ce 4f": 47, "Br 4p": 2, "S 3p": 1, "the rest": 4}, "states_at_the_fermi_level_per_eV_per_atom_of_its_element": {"Ce 5d": 0.63, "Ce 4f": 0.63, "S 3p": 0.021, "Br 4p": 0.025}}, "structure": {"cell": {"a": 4.13, "c": 29.71}, "sites": [["Ce", "6c", 0, 0, 0.3856], ["S", "3a", 0, 0, 0], ["Br", "6c", 0, 0, 0.218]], "relaxed_in": "r²SCAN+rVV10", "starting_structure": "a calculated one from the Alexandria database"}, "ground_state": {"method": "r²SCAN+rVV10", "program": "our DFT code", "energy_above_hull_meV_per_atom": 0, "magnetic_order": "antiferromagnetic", "kind_of_order_is_decided_in_this_method": false}, "notes_on_the_results": {"notes": ["Part of Ce 5d lies far down, among the s bands, which pull its lower mark down to −10.2 eV, and can pull its centre too, which comes out at −3.64 eV, so neither is given as a value.", "No value is given for the mean density of states from 0 to 0.3 eV, since the k-mesh may be too coarse for it.", "Within 1.5 eV of the Fermi level the density of states, per eV and atom and averaged over about 0.1 eV, is highest (6.69) at +1.30 eV. Unaveraged, it is under 0.002, as in a gap or a very light band, from about −3.99 to −1.39 eV.", "The remaining notes are on the crystal's structure and ground state.", "The magnetic order is undecided, since the states that were compared may fill their orbitals differently.", "Two rougher runs on one structure, from the same starting spins, ended 43 meV per atom apart, probably in different states of the electrons, so the differences between the crystal's magnetic orders are in doubt.", "In its magnetic order, a distortion strains the crystal by up to 0.3%, which is averaged out in the structure that is given."]}, "run_times": {"this_property": ["Our DFT code, r²SCAN+rVV10 single point with density of states (10 atoms, 180 k-points, 1,120-point k-mesh for the density of states, spin-polarised): 2.0 min on 16 vCPUs (Intel Xeon)."]}}